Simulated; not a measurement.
{"fragment": "C2H4", "formula": "C2H4", "face": "C49-TiSi₂(021)", "about": "Part of a network of reactions for the thermal atomic layer deposition of TiSi2 on itself. The slab was cut from the crystal at rev-vdW-DF2's lattice (a = 3.537, b = 13.585, c = 3.572 Å), and is 8.6 Å thick, with its lowest 56% of atoms held and Si outermost. In rev-vdW-DF2 it had the lowest surface energy, by only 0.1%, of 34 endings of 9 low-index faces that aren't polar, each in its smallest cell, at chemical potentials midway between those of the film's equilibria with its two neighbouring solids. In rev-vdW-DF2's tests of this slab with Cl, CO and an adatom, a finer k-mesh than the energies' moved an energy of adsorption by up to 0.010 eV (0.7%), a wider cell (where the site was the same) by 0.01 eV (0.8%), and more held layers by 0.04 eV (3.3%), where the percentages are of those energies' mean size. By rev-vdW-DF2's static energies this ending would take up more Si even at the film's Si-poor limit, so a lone fragment here binds to a face that would probably be partly covered. The solid TiSi2 of a cycle's reactions is the usual form, against which this one's static energy is -0.015 eV an atom in rev-vdW-DF2. The film is taken to be this form of the crystal, though it may grow in another, or be amorphous.", "method": "Plane-wave PAW DFT. rev-vdW-DF2 made the structures and vibrations, from starts that learned potentials proposed, and r²SCAN+rVV10, optB88-vdW and RPBE are single points on those structures. optB88-vdW is close kin to rev-vdW-DF2, so their agreement shows little, and RPBE has no dispersion, so it binds large fragments too weakly. A star marks what is adsorbed. Each fragment is alone in its cell on a clean face, where a film that grows is crowded and rough. Energies are electronic, with no zero-point energy unless they say so. The slab is Ti30Si60, with its lowest 50 atoms held, in a cell of 1.36 nm² by 25 Å, with a dipole correction. Its k-mesh is 2×2 shifted for structures and 3×3 for energies, which are extrapolated from a Gaussian smearing of 0.2 eV. Each energy had a search for lower electronic states. rev-vdW-DF2's also tested for a magnet, and the other methods have spin only where it found one. Free molecules and solids were relaxed in rev-vdW-DF2 too, in cells and meshes of their own, and each method has one cutoff for them and the slab. Atoms count as bonded within 1.22 times the sum of their covalent radii plus 0.1 Å, and hollows of different stacking aren't told apart. Wavenumbers are with the slab held still, so by the reduced mass the stretch of a bond to one of its atoms is too low, by up to about half where that atom is much the lighter.", "search": "The learned potential PET-MAD relaxed 40 starts, which were made by docking it at random sites. It then tried 16 changes to the lowest. Another learned potential relaxed 96 more starts. DFT relaxed 2 of the proposed structures.", "known_errors": ["Against 9 binding energies of H, O and small molecules on Ru, Rh and Ir, derived from measurements, the mean absolute error was 0.33 eV (29% of the mean size) in rev-vdW-DF2, 0.49 (43%) in r²SCAN+rVV10, 0.33 (29%) in optB88-vdW and 0.29 (25%) in RPBE. In rev-vdW-DF2, all of them were too strong. RPBE's error is mostly that of NH₃ and two alkanes, which it binds too weakly or not at all. In rev-vdW-DF2, 7 differences between them of over 0.2 eV (0.61 on average) were 25% off, and 100% had the right sign. So rev-vdW-DF2 missed our pass mark (0.2 eV and 25%, with differences under 50% off and 85% right in sign). Trends between faces are barely tested. No measured case had a halogen, a precursor or a large ligand, or was on Mo or a compound.", "A random 75 early fragments were searched again, about three times as hard and from another seed. In rev-vdW-DF2 that found a state over 0.1 eV lower (3% of a mean formation energy) in 6 of them, by at most 0.8 eV. The larger ones among them had had about 50 to 65 starts on PET-MAD, where later ones have 112."], "adsorption_energy_eV": {"reaction": "C2H4(g) → C2H4*", "rev-vdW-DF2": -1.18, "r²SCAN+rVV10": -1.41, "optB88-vdW": -1.13, "RPBE": -0.52, "range": "0.89 eV, 84% of their mean size (0.28 eV without RPBE)", "signs": "agree"}, "formation_energy_eV": {"reaction": "2 CH4(g) → C2H4* + 2 H2(g)", "rev-vdW-DF2": 1.17, "r²SCAN+rVV10": 1.21, "optB88-vdW": 1.19, "RPBE": 1.91, "range": "0.74 eV, 54% of their mean size (0.04 eV without RPBE)", "signs": "agree"}, "desorption": {"about": "Whole, by detailed balance with an ideal gas, assuming that every collision sticks with no barrier, on 15 sites a nm². It may react sooner. The adsorbate's atoms vibrate harmonically on a rigid slab, with imaginary modes and those under 50 cm⁻¹ raised to that, which understates the entropy of what is loosely bound.", "°C": [200, 300, 400], "rev-vdW-DF2_zero_point_change_on_adsorbing_eV": 0.05, "free_energy_of_adsorption_at_10_Pa_eV": {"rev-vdW-DF2": [0.06, 0.31, 0.56], "r²SCAN+rVV10": [-0.17, 0.09, 0.34], "optB88-vdW": [0.11, 0.37, 0.62], "RPBE": [0.72, 0.98, 1.23]}, "log10_rate_constant_per_s": {"rev-vdW-DF2": [4.8, 6.9, 8.3], "r²SCAN+rVV10": [2.4, 4.9, 6.6], "optB88-vdW": [5.4, 7.4, 8.7], "RPBE": [11.9, 12.7, 13.3], "range": [9.5, 7.8, 6.7], "range_without_RPBE": [3.0, 2.5, 2.1]}}, "in_rev-vdW-DF2": {"bonded": "C to 1 Si (×2)", "bonds_to_the_slab_Å": {"C1–Si(s)": [1.98], "C4–Si(s)": [1.95]}, "own_bonds_Å": {"C1–H2": 1.1, "C1–H3": 1.1, "C1–C4": 1.56, "C4–H5": 1.12, "C4–H6": 1.1}, "bader_charge_e": -1.15, "bader_charges_e": {"C1": -0.58, "H2": 0.03, "H3": 0.01, "C4": -0.62, "H5": -0.03, "H6": 0.04}, "work_function_eV": {"clean": 4.95, "with_it": 4.54}, "largest_move_of_a_slab_atom_Å": 0.26, "wavenumbers_cm-1": "79 144 263 444 543 616 694 899 1008 1067 1147 1181 1364 1381 2770 2921 2952 2972", "poses_and_their_eV_above_it_on_the_structures_mesh": [["C to 1 Si (×2)", 0.0], ["C to 1 Si (×2)", 0.14]], "structure_Å": "C1 0.00 0.00 1.32; H2 -0.68 -0.53 2.01; H3 0.20 0.98 1.78; C4 1.32 -0.82 1.18; H5 2.18 -0.11 1.19; H6 1.48 -1.45 2.07; Si(s) -1.05 0.19 -0.34; Si(s) 1.34 -1.96 -0.40"}, "run_times": ["a search for a fragment's poses with the learned potential PET-MAD (96 atoms): 255 s on 16 vCPUs (Intel Xeon).", "relaxations with a learned potential, and not DFT (96 atoms): 18 s on one shared H100.", "rev-vdW-DF2 relaxation of a slab, 3 runs (90 to 96 atoms): 52 to 231 s each on 16 vCPUs (AMD EPYC, Intel Xeon).", "rev-vdW-DF2 single point on a slab, with a search for lower electronic states, 3 runs (90 to 96 atoms): 31 to 335 s each on 16 vCPUs (AMD EPYC, Intel Xeon).", "r²SCAN+rVV10 single point on a slab, with a search for lower electronic states, 2 runs (90 to 96 atoms): 119 to 241 s each on 16 vCPUs (AMD EPYC, Intel Xeon).", "optB88-vdW single point on a slab, with a search for lower electronic states, 2 runs (90 to 96 atoms): 33 to 167 s each on 16 vCPUs (AMD EPYC, Intel Xeon).", "RPBE single point on a slab, with a search for lower electronic states, 2 runs (90 to 96 atoms): 44 to 59 s each on 16 vCPUs (AMD EPYC, Intel Xeon).", "rev-vdW-DF2 force constants of an adsorbate by finite differences in the DFT code (96 atoms): 662 s on 16 vCPUs (AMD EPYC)."]}